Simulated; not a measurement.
{"formula": "Hf3InC2", "space_group": "P6_3/mmc", "property": "electric field gradients and quadrupole couplings", "method": {"name": "r²SCAN", "program": "dft", "known_error": "In our tests on 74 crystals, 83 quadrupole couplings of various elements lay typically 10% from the measured ones, and within 25% four times in five, though small ones can be far off."}, "notes": ["The gradients are for atoms at rest. Vzz is the tensor's principal value of largest size. A coupling is the size of eQVzz/h, for the isotope's tabulated quadrupole moment Q (Stone, IAEA, INDC(NDS)-0833, 2021). A site's number counts its element's sites in the structure's order.", "Spin–orbit coupling is left out, which can move the gradients at and beside Hf and In. In our tests it moved some heavy elements' by next to nothing, and Bi's in Bi₂Se₃ by over half."], "caution": "Some of these results are doubtful; see the notes after them.", "structure": {"cell": {"a": 3.313, "c": 20.076}, "sites": [["Hf", "2a", 0, 0, 0], ["Hf", "4f", "1/3", "2/3", 0.1261], ["In", "2b", 0, 0, 0.25], ["C", "4f", "1/3", "2/3", 0.5691]], "relaxed_in": "r²SCAN", "starting_structure": "a calculated one from the Alexandria database"}, "values": {"sites": {"Hf1": {"Vzz_1e21_V_per_m2": -1.47, "asymmetry": 0.0, "isotope": "177Hf", "quadrupole_coupling_size_MHz": 120, "highest_NQR_line_MHz": 25.6}, "Hf2": {"Vzz_1e21_V_per_m2": 13.5, "asymmetry": 0.0, "isotope": "177Hf", "quadrupole_coupling_size_MHz": 1101, "highest_NQR_line_MHz": 236}, "In": {"Vzz_1e21_V_per_m2": -25.1, "asymmetry": 0.0, "Vzz_axis": "along c", "isotope": "115In", "quadrupole_coupling_size_MHz": 469, "highest_NQR_line_MHz": 78.1}, "C": {"Vzz_1e21_V_per_m2": 0.52, "asymmetry": 0.0}}}, "ground_state": {"method": "r²SCAN", "program": "dft", "energy_above_hull_meV_per_atom": 0, "magnetic_order": "none"}, "notes_on_the_results": {"notes": ["By Löwdin's projections, In's p orbital along the axis of Vzz holds 1.06 electrons, and the two across it 0.64 each on average. These counts move charge from anions to cations, so they compare only between sites with like neighbours, and to about 0.03 electron. In our tests such counts followed large changes of a gradient, but not always those of about 10%.", "At Hf1, Hf2 and C, a coarser mesh of k-points may change the gradient by up to a quarter, or by 0.04 × 10²¹ V/m² where it is small."]}, "run_times": {"this_property": ["r²SCAN single point with electric field gradients (12 atoms, 1,444 k-points): 14 s on 16 vCPUs (AMD EPYC).", "r²SCAN single point with electric field gradients (12 atoms, 675 k-points): 20 s on 4 vCPUs (AMD EPYC).", "r²SCAN single point (12 atoms, 675 k-points): 30 s on 4 vCPUs (AMD EPYC).", "Together these used 7.1 vCPU-minutes."]}}